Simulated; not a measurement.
{"formula": "MgCdSi2As4", "space_group": "I-4", "property": "point defect", "of": {"defect": "Cd on Mg's site"}, "method": {"name": "HSE06 supercell at one k-point, with the atoms held where r²SCAN left them after a search in PBEsol, and corrected for its size", "program": "VASP 6.6.1, with our DFT code for the band gap and the permittivities, and pydefect 0.10.1 for the correction"}, "notes": ["Charges from +2 to −2 were calculated, in a supercell of 48 atoms whose images lie 10.8 Å apart. There, at one mean-value k-point, away from Γ, VASP relaxed 15 defect structures with PBEsol, and then, with r²SCAN, the best at each charge that the defect held. A relaxation stops, often at its first step in the second functional, once it is predicted to gain under 4 meV more in the first or 8 meV in the second, and that gain is counted. One that runs out of steps may have up to 50 meV left. The size correction (after Kumagai and Oba) uses a static permittivity of 12.0 to 12.3 by axis.", "An electron that might trap itself beside it wasn't sought. Only the nearest neighbours are listed, so longer bonds may be left out.", "The remaining notes are on the crystal's structure and ground state.", "The gap in r²SCAN is typically 20 to 30% too narrow, by our tests."], "structure": {"cell": {"a": 5.913, "c": 10.823}, "sites": [["Mg", "2a", 0, 0, 0], ["Cd", "2c", 0, 0.5, 0.25], ["Si", "2b", 0, 0, 0.5], ["Si", "2d", 0, 0.5, 0.75], ["As", "8g", 0.2114, 0.2535, 0.6229]], "relaxed_in": "r²SCAN", "starting_structure": "a calculated one from the Open Quantum Materials Database"}, "values": {"host_band_gap_eV": 1.88, "stable_charges": [0], "transition_levels": []}, "ground_state": {"method": "r²SCAN", "program": "our DFT code", "energy_above_hull_meV_per_atom": 0, "magnetic_order": "none"}, "notes_on_the_results": {"notes": ["VASP then ran HSE06 on two of the defect's structures and on the perfect cell, with the atoms held. Those are the states that were stable in r²SCAN or might become so, and the hybrid hasn't tested any other charge. The valence-band top is the perfect cell's highest level, moved by r²SCAN's step from its k-point to the true top, and the gap of 1.9 eV is HSE06's by our DFT code.", "The defect is neutral at every Fermi level, with no level found in the gap. No positive state was found to be stable in the gap (though the crossing (+1/0) lies only 0.18 eV inside the valence band). No negative state was found to be stable in the gap.", "Counting from the valence-band top, the study from r²SCAN's energies, in the same gap, has no level in the gap.", "At a charge of 0, it has 4 As at 2.65 Å, where Mg had 4 As at 2.61 Å."], "on_the_method": {"known_error": "This sort of defect wasn't checked systematically, but donors' levels deeper than 0.1 eV were 0.3 eV from measured ones on average, and anion vacancies' 0.5 eV."}}, "run_times": {"this_property": ["Our DFT code, r²SCAN single point (8 atoms, 4×4×4 k-mesh): 8 s on 4 vCPUs (Intel Xeon 6975P-C).", "Our DFT code, HSE06 single point with band energies (8 atoms, 4×4×4 k-mesh, bands at 4 k-points): 51 s on 16 vCPUs (Intel Xeon).", "Our DFT code, r²SCAN single point with band energies (8 atoms, 5×5×5 k-mesh, bands at 4 k-points): 10 s on 4 vCPUs (Intel Xeon Platinum 8259CL).", "Our DFT code, r²SCAN DFPT Γ-point phonons, permittivity and Born charges with their ground state (8 atoms, 75 k-points, 7×7×7 k-mesh for the density and further k-points of its own for the field's response): 2.8 min on 4 vCPUs (Intel Xeon 6975P-C).", "pydefect, finite-size charge corrections, 16 runs: 2 to 3 s each on 4 vCPUs, summing to 37 s.", "Its runs, timed or not, include those on the perfect crystal, and the semilocal search for the defect's structures."]}}